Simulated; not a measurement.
{"series": "on bare Rh(111): first L is adsorbed alone; and in this step it breaks at its C–H bond", "what_changes": "the ligand L", "about": "These values are gathered from the members' own records, and the series may have further members that aren't given here. A pair of members is compared in the methods that have both. The methods disagree on it if two put it in opposite orders, each by more than any stated margin, and it's otherwise too close to tell if one is within that margin. Signs are counted likewise. A percentage is null where the mean size is within the margin. Agreement between methods doesn't show that they're right.", "quantities": [{"quantity": "the barrier from the lowest earlier minimum on the surface to the saddle, in eV", "methods_and_checks": ["Plane-wave PAW DFT on slabs in the DFT code, with no zero-point terms. A learned potential proposed the structures, r²SCAN+rVV10 converged them, and any other method is a single point on those. This sort of step passed our check against measurements. Against 3 measured barriers to breaking a C–H bond of an alkyl or of formate, on Cu and Al, with zero-point terms added, r²SCAN+rVV10 was off by 0.17 eV on average (16% of their mean size), and too low in each. On the same structures the error was 0.20 eV (19%) in rev-vdW-DF2, 0.23 eV (22%) in RPBE. Of 2 differences over 0.3 eV between those cases, r²SCAN+rVV10 had the right sign in 2, and was off by 0.21 eV (30%) on average. One reference rests on a desorption peak with an assumed prefactor, and no other bond or metal was checked. The methods' agreement is therefore also counted without them."], "members": [{"member": "Cp", "note": "Its own record lists a doubt.", "r²SCAN+rVV10": 1.16, "rev-vdW-DF2": 1.13, "RPBE": 1.19}, {"member": "Et", "note": "Its own record lists a doubt.", "r²SCAN+rVV10": 0.38, "rev-vdW-DF2": 0.38, "RPBE": 0.52}, {"member": "Me", "note": "Its own record lists a doubt.", "r²SCAN+rVV10": 0.41, "rev-vdW-DF2": 0.41, "RPBE": 0.44}, {"member": "NMe₂", "note": "Its own record lists a doubt.", "r²SCAN+rVV10": 0.46, "rev-vdW-DF2": 0.46, "RPBE": 0.53}, {"member": "OMe", "note": "Its own record lists a doubt.", "r²SCAN+rVV10": 0.58, "rev-vdW-DF2": 0.59, "RPBE": 0.7}], "agreement": {"margin": 0.03, "rev-vdW-DF2 against r²SCAN+rVV10": {"on_each_member's_sign": {"agree": 5, "disagree": 0}, "on_each_pair's_order": {"agree": 9, "disagree": 0, "too_close_to_tell": 1}, "mean_difference": -0.004, "mean_absolute_difference_as_percent_of_the_mean_size": 1.3, "mean_absolute_difference_in_changes_between_members_as_percent_of_their_mean_size": 4.6}, "RPBE against r²SCAN+rVV10": {"on_each_member's_sign": {"agree": 5, "disagree": 0}, "on_each_pair's_order": {"agree": 8, "disagree": 0, "too_close_to_tell": 2}, "mean_difference": 0.078, "mean_absolute_difference_as_percent_of_the_mean_size": 13.0, "mean_absolute_difference_in_changes_between_members_as_percent_of_their_mean_size": 17.9}}}, {"quantity": "the largest rise on the whole way from the reactants to the products, any desorption included, in eV", "methods_and_checks": ["Plane-wave PAW DFT on slabs in the DFT code, with no zero-point terms. A learned potential proposed the structures, r²SCAN+rVV10 converged them, and any other method is a single point on those. This sort of step passed our check against measurements. Against 3 measured barriers to breaking a C–H bond of an alkyl or of formate, on Cu and Al, with zero-point terms added, r²SCAN+rVV10 was off by 0.17 eV on average (16% of their mean size), and too low in each. On the same structures the error was 0.20 eV (19%) in rev-vdW-DF2, 0.23 eV (22%) in RPBE. Of 2 differences over 0.3 eV between those cases, r²SCAN+rVV10 had the right sign in 2, and was off by 0.21 eV (30%) on average. One reference rests on a desorption peak with an assumed prefactor, and no other bond or metal was checked. The methods' agreement is therefore also counted without them."], "members": [{"member": "Cp", "note": "Its own record lists a doubt.", "r²SCAN+rVV10": 1.16, "rev-vdW-DF2": 1.13, "RPBE": 1.19}, {"member": "Et", "note": "Its own record lists a doubt.", "r²SCAN+rVV10": 0.38, "rev-vdW-DF2": 0.38, "RPBE": 0.52}, {"member": "Me", "note": "Its own record lists a doubt.", "r²SCAN+rVV10": 0.41, "rev-vdW-DF2": 0.41, "RPBE": 0.44}, {"member": "NMe₂", "note": "Its own record lists a doubt.", "r²SCAN+rVV10": 0.46, "rev-vdW-DF2": 0.46, "RPBE": 0.53}, {"member": "OMe", "note": "Its own record lists a doubt.", "r²SCAN+rVV10": 0.58, "rev-vdW-DF2": 0.59, "RPBE": 0.7}], "agreement": {"margin": 0.03, "rev-vdW-DF2 against r²SCAN+rVV10": {"on_each_member's_sign": {"agree": 5, "disagree": 0}, "on_each_pair's_order": {"agree": 9, "disagree": 0, "too_close_to_tell": 1}, "mean_difference": -0.004, "mean_absolute_difference_as_percent_of_the_mean_size": 1.3, "mean_absolute_difference_in_changes_between_members_as_percent_of_their_mean_size": 4.6}, "RPBE against r²SCAN+rVV10": {"on_each_member's_sign": {"agree": 5, "disagree": 0}, "on_each_pair's_order": {"agree": 8, "disagree": 0, "too_close_to_tell": 2}, "mean_difference": 0.078, "mean_absolute_difference_as_percent_of_the_mean_size": 13.0, "mean_absolute_difference_in_changes_between_members_as_percent_of_their_mean_size": 17.9}}}, {"quantity": "the reaction energy, in eV", "methods_and_checks": ["Plane-wave PAW DFT on slabs in the DFT code, with no zero-point terms. A learned potential proposed the structures, r²SCAN+rVV10 converged them, and any other method is a single point on those. This sort of step passed our check against measurements. Against 3 measured barriers to breaking a C–H bond of an alkyl or of formate, on Cu and Al, with zero-point terms added, r²SCAN+rVV10 was off by 0.17 eV on average (16% of their mean size), and too low in each. On the same structures the error was 0.20 eV (19%) in rev-vdW-DF2, 0.23 eV (22%) in RPBE. Of 2 differences over 0.3 eV between those cases, r²SCAN+rVV10 had the right sign in 2, and was off by 0.21 eV (30%) on average. One reference rests on a desorption peak with an assumed prefactor, and no other bond or metal was checked. The methods' agreement is therefore also counted without them."], "members": [{"member": "Cp", "note": "Its own record lists a doubt.", "r²SCAN+rVV10": 0.66, "rev-vdW-DF2": 0.68, "RPBE": 0.74}, {"member": "Et", "note": "Its own record lists a doubt.", "r²SCAN+rVV10": -0.43, "rev-vdW-DF2": -0.35, "RPBE": -0.19}, {"member": "Me", "note": "Its own record lists a doubt.", "r²SCAN+rVV10": -0.15, "rev-vdW-DF2": -0.12, "RPBE": -0.07}, {"member": "NMe₂", "note": "Its own record lists a doubt.", "r²SCAN+rVV10": -0.31, "rev-vdW-DF2": -0.27, "RPBE": -0.15}, {"member": "OMe", "note": "Its own record lists a doubt.", "r²SCAN+rVV10": -0.15, "rev-vdW-DF2": -0.1, "RPBE": 0.04}], "agreement": {"margin": 0.03, "rev-vdW-DF2 against r²SCAN+rVV10": {"on_each_member's_sign": {"agree": 5, "disagree": 0}, "on_each_pair's_order": {"agree": 9, "disagree": 0, "too_close_to_tell": 1}, "mean_difference": 0.044, "mean_absolute_difference_as_percent_of_the_mean_size": 12.9, "mean_absolute_difference_in_changes_between_members_as_percent_of_their_mean_size": 6.0}, "RPBE against r²SCAN+rVV10": {"on_each_member's_sign": {"agree": 4, "disagree": 1}, "on_each_pair's_order": {"agree": 9, "disagree": 0, "too_close_to_tell": 1}, "mean_difference": 0.15, "mean_absolute_difference_as_percent_of_the_mean_size": 44.1, "mean_absolute_difference_in_changes_between_members_as_percent_of_their_mean_size": 18.4}}}]}